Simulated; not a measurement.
{"material": "W(110) on Pt-ended PtCoO₂(0001) (delafossite structure)", "family": "metal films on ceramics with which they would react", "design": {"metal": "W(110)", "substrate": "PtCoO2(0001):Pt"}, "interface": "W(110) on Pt-ended PtCoO₂(0001) (delafossite structure)", "metal_structure": "bcc", "model": "A clean film on a clean face, at 0 K. It is strained to a common cell with at least six of its atoms to a layer, and never to a smaller one or a multiple of that, even where the two lattices match, so it usually meets the face at many different sites. The work of adhesion is the work to part them, or twice the metal's surface energy if that is less. The contact angle follows from it by the Young–Dupré equation.", "method": "r²SCAN+rVV10 with PAW at 450 eV, in the DFT code. The learned potential PET-MAD searched for the face's reconstruction and the film's placing, and DFT relaxed the lowest that it found, with the ceramic's lower half held and the film's outer layers rigid. There is no dipole correction. Each material's crystal and surface energy, and an insulator's band edges, were calculated once beforehand, and aren't among this design's timed runs.", "check_against_measurements": {"summary": "This method failed its check. On 45 pairs that would react, changes in the work of adhesion were 1.3 J/m² from those of liquid drops, mostly read at second hand, where 0.45 was allowed and predicting none gives 0.94. Under half of the large changes had the right sign. The drops' works were divided by 0.78, for temperature. A real drop lies on the products of its reaction, while this film lies on the unreacted crystal. The angle was not scored, and the height and any barrier are unchecked.", "properties": {}}, "warnings": ["This face's ending names its highest atoms, or an ionic crystal's highest cation, which needn't make up its whole outer plane."], "caution": "Some of these results are doubtful; see the notes after them.", "work_of_adhesion_J_per_m2": 7.05, "work_to_part_J_per_m2": 7.05, "work_to_part_before_sides_relax_J_per_m2": 7.37, "work_to_part_by_PET_MAD_J_per_m2": 6.3, "given_back_as_sides_relax_J_per_m2": {"film": 0.16, "ceramic": 0.16}, "contact_angle_degrees": 37, "metal_surface_energy_J_per_m2": 3.91, "ceramic_surface_energy_mean_of_both_faces_J_per_m2": 2.87, "first_layer_above_highest_ceramic_atom_angstrom": 2.21, "first_layer_to_nearest_ceramic_atom": {"W–Pt": {"least_angstrom": 2.46, "mean_angstrom": 2.56, "film_atoms": 10, "film_atoms_near_the_least": 10, "near_means_within_angstrom": 0.35}, "W–O": {"least_angstrom": 4.45, "mean_angstrom": 4.53, "film_atoms": 10, "film_atoms_near_the_least": 10, "near_means_within_angstrom": 0.35}, "W–Co": {"least_angstrom": 5.34, "mean_angstrom": 5.45, "film_atoms": 10, "film_atoms_near_the_least": 10, "near_means_within_angstrom": 0.35}}, "in_the_top_angstrom_of_a_cell_of_the_bare_face": "1 Pt", "area_angstrom2": 68.4, "film_principal_strains": [0.0308, -0.0603], "angle_as_laid_between_film_shortest_in_plane_bond_and_face_shortest_repeat_degrees": 15.3, "k_mesh": [4, 3, 1], "crystals": ["PtCoO₂ is indexed in R-3m, with a = 2.811 Å, c = 17.763 Å, as DFT relaxed it. It started from the Materials Project's entry mp-19210, which PET-MAD relaxed first."], "structure_relaxed_by_PET_MAD": {"cell_angstrom": [[5.623, 4.869, 0.0], [-8.434, 4.869, 0.0], [0.0, 0.0, 30.006]], "elements": ["Pt", "Pt", "Pt", "Pt", "Pt", "Pt", "Pt", "Pt", "Pt", "Pt", "O", "O", "O", "O", "O", "O", "O", "O", "O", "O", "Co", "Co", "Co", "Co", "Co", "Co", "Co", "Co", "Co", "Co", "O", "O", "O", "O", "O", "O", "O", "O", "O", "O", "Pt", "Pt", "Pt", "Pt", "Pt", "Pt", "Pt", "Pt", "Pt", "Pt", "O", "O", "O", "O", "O", "O", "O", "O", "O", "O", "Co", "Co", "Co", "Co", "Co", "Co", "Co", "Co", "Co", "Co", "O", "O", "O", "O", "O", "O", "O", "O", "O", "O", "W", "W", "W", "W", "W", "W", "W", "W", "W", "W", "W", "W", "W", "W", "W", "W", "W", "W", "W", "W", "W", "W", "W", "W", "W", "W", "W", "W", "W", "W", "W", "W", "W", "W", "W", "W", "W", "W", "W", "W"], "positions_angstrom": [[-4.077, 4.061, 15.471], [-2.847, 6.565, 15.52], [-2.733, 1.425, 15.447], [-1.434, 4.258, 15.47], [0.181, 6.622, 15.421], [-0.098, 1.596, 15.472], [1.21, 4.008, 15.406], [-6.939, 4.09, 15.488], [-5.76, 6.482, 15.443], [4.158, 3.911, 15.502], [-4.203, 4.062, 13.317], [-2.811, 6.506, 13.333], [2.815, 6.48, 13.301], [-1.404, 4.077, 13.311], [0.009, 6.506, 13.288], [-0.012, 1.62, 13.318], [1.395, 4.055, 13.269], [-1.403, 8.933, 13.327], [-5.636, 6.49, 13.304], [4.207, 4.046, 13.328], [-5.624, 4.869, 12.352], [-4.222, 7.302, 12.355], [-4.211, 2.44, 12.34], [-2.81, 4.88, 12.351], [-1.407, 7.313, 12.354], [-1.408, 2.438, 12.35], [-0.003, 4.877, 12.332], [-8.439, 4.865, 12.361], [1.397, 2.43, 12.337], [2.81, 4.864, 12.34], [-5.621, 3.25, 11.381], [-4.219, 5.683, 11.383], [1.411, 5.686, 11.373], [-2.805, 3.257, 11.381], [-1.411, 5.696, 11.379], [-1.402, 0.812, 11.384], [-0.007, 3.248, 11.376], [-2.816, 8.118, 11.388], [-7.034, 5.671, 11.384], [2.81, 3.239, 11.377], [-5.623, 3.246, 9.377], [-4.217, 5.681, 9.377], [1.406, 5.681, 9.377], [-2.811, 3.246, 9.377], [-1.406, 5.681, 9.377], [-1.406, 0.812, 9.377], [0.0, 3.246, 9.377], [-2.811, 8.116, 9.377], [-7.028, 5.681, 9.377], [2.811, 3.246, 9.377], [0.003, 8.112, 7.394], [-4.214, 5.678, 7.394], [1.409, 5.678, 7.394], [-2.808, 3.243, 7.394], [-1.402, 5.678, 7.394], [4.22, 5.678, 7.394], [0.003, 3.243, 7.394], [-2.808, 8.112, 7.394], [-7.025, 5.678, 7.394], [2.815, 3.243, 7.394], [-4.213, 4.054, 6.388], [-2.807, 6.489, 6.388], [2.816, 6.489, 6.388], [-1.402, 4.054, 6.388], [0.004, 6.489, 6.388], [0.004, 1.619, 6.388], [1.41, 4.054, 6.388], [-1.402, 8.923, 6.388], [-5.619, 6.489, 6.388], [4.221, 4.054, 6.388], [-5.619, 4.865, 5.5], [-4.213, 7.3, 5.5], [1.41, 7.3, 5.5], [-2.807, 4.865, 5.5], [-1.402, 7.3, 5.5], [-1.402, 2.431, 5.5], [0.004, 4.865, 5.5], [-2.807, 9.735, 5.5], [1.41, 2.431, 5.5], [2.816, 4.865, 5.5], [-3.533, 12.886, 17.686], [-1.572, 10.942, 17.699], [0.257, 9.003, 17.738], [-6.23, 12.001, 17.72], [-4.17, 10.13, 17.706], [-2.236, 8.028, 17.731], [-8.733, 10.869, 17.764], [-6.622, 9.056, 17.789], [0.932, 11.978, 17.714], [-5.614, 14.796, 17.706], [-3.332, 14.354, 20.017], [-1.334, 12.424, 19.987], [0.608, 10.474, 19.986], [-5.871, 13.4, 20.008], [-3.884, 11.469, 20.003], [-1.932, 9.516, 19.992], [-8.42, 12.426, 19.989], [-6.421, 10.5, 20.009], [-4.434, 8.545, 19.996], [-2.5, 6.576, 19.998], [-3.61, 12.916, 22.27], [-1.642, 10.969, 22.27], [0.326, 9.021, 22.27], [-6.141, 11.943, 22.27], [-4.173, 9.995, 22.27], [-2.205, 8.047, 22.27], [-8.671, 10.969, 22.27], [-6.703, 9.021, 22.27], [0.888, 11.943, 22.27], [-5.578, 14.864, 22.27], [-3.329, 14.377, 24.506], [-1.361, 12.43, 24.506], [0.607, 10.482, 24.506], [-5.86, 13.404, 24.506], [-3.892, 11.456, 24.506], [-1.924, 9.508, 24.506], [-8.39, 12.43, 24.506], [-6.422, 10.482, 24.506], [-4.454, 8.534, 24.506], [-2.486, 6.586, 24.506]]}, "structure_relaxed_by_DFT": {"cell_angstrom": [[5.623, 4.869, 0.0], [-8.434, 4.869, 0.0], [0.0, 0.0, 30.006]], "elements": ["Pt", "Pt", "Pt", "Pt", "Pt", "Pt", "Pt", "Pt", "Pt", "Pt", "O", "O", "O", "O", "O", "O", "O", "O", "O", "O", "Co", "Co", "Co", "Co", "Co", "Co", "Co", "Co", "Co", "Co", "O", "O", "O", "O", "O", "O", "O", "O", "O", "O", "Pt", "Pt", "Pt", "Pt", "Pt", "Pt", "Pt", "Pt", "Pt", "Pt", "O", "O", "O", "O", "O", "O", "O", "O", "O", "O", "Co", "Co", "Co", "Co", "Co", "Co", "Co", "Co", "Co", "Co", "O", "O", "O", "O", "O", "O", "O", "O", "O", "O", "W", "W", "W", "W", "W", "W", "W", "W", "W", "W", "W", "W", "W", "W", "W", "W", "W", "W", "W", "W", "W", "W", "W", "W", "W", "W", "W", "W", "W", "W", "W", "W", "W", "W", "W", "W", "W", "W", "W", "W"], "positions_angstrom": [[-4.072, 4.093, 15.464], [-2.823, 6.557, 15.499], [-2.759, 1.364, 15.421], [-1.427, 4.261, 15.446], [0.195, 6.668, 15.442], [-0.128, 1.591, 15.465], [1.194, 3.975, 15.417], [-6.949, 4.126, 15.482], [-5.744, 6.497, 15.423], [4.216, 3.913, 15.492], [-4.206, 4.065, 13.318], [-2.808, 6.506, 13.339], [2.813, 6.483, 13.306], [-1.403, 4.077, 13.31], [0.005, 6.505, 13.304], [-0.013, 1.622, 13.318], [1.397, 4.052, 13.283], [-1.405, 8.933, 13.332], [-5.634, 6.494, 13.301], [4.209, 4.049, 13.337], [-5.623, 4.871, 12.352], [-4.218, 7.306, 12.355], [-4.215, 2.44, 12.345], [-2.81, 4.88, 12.35], [-1.405, 7.312, 12.359], [-1.408, 2.438, 12.351], [0.0, 4.877, 12.339], [-8.439, 4.868, 12.363], [1.4, 2.434, 12.339], [2.81, 4.866, 12.344], [-5.623, 3.249, 11.382], [-4.218, 5.686, 11.382], [1.41, 5.686, 11.374], [-2.808, 3.256, 11.38], [-1.41, 5.695, 11.38], [-1.404, 0.812, 11.384], [-0.007, 3.25, 11.377], [-2.814, 8.118, 11.388], [-7.035, 5.672, 11.382], [2.812, 3.241, 11.377], [-5.623, 3.246, 9.377], [-4.217, 5.681, 9.377], [1.406, 5.681, 9.377], [-2.811, 3.246, 9.377], [-1.406, 5.681, 9.377], [-1.406, 0.812, 9.377], [0.0, 3.246, 9.377], [-2.811, 8.116, 9.377], [-7.028, 5.681, 9.377], [2.811, 3.246, 9.377], [0.003, 8.112, 7.394], [-4.214, 5.678, 7.394], [1.409, 5.678, 7.394], [-2.808, 3.243, 7.394], [-1.402, 5.678, 7.394], [4.22, 5.678, 7.394], [0.003, 3.243, 7.394], [-2.808, 8.112, 7.394], [-7.025, 5.678, 7.394], [2.815, 3.243, 7.394], [-4.213, 4.054, 6.388], [-2.807, 6.489, 6.388], [2.816, 6.489, 6.388], [-1.402, 4.054, 6.388], [0.004, 6.489, 6.388], [0.004, 1.619, 6.388], [1.41, 4.054, 6.388], [-1.402, 8.923, 6.388], [-5.619, 6.489, 6.388], [4.221, 4.054, 6.388], [-5.619, 4.865, 5.5], [-4.213, 7.3, 5.5], [1.41, 7.3, 5.5], [-2.807, 4.865, 5.5], [-1.402, 7.3, 5.5], [-1.402, 2.431, 5.5], [0.004, 4.865, 5.5], [-2.807, 9.735, 5.5], [1.41, 2.431, 5.5], [2.816, 4.865, 5.5], [-3.491, 12.909, 17.636], [-1.562, 10.95, 17.672], [0.263, 9.017, 17.74], [-6.241, 11.998, 17.666], [-4.182, 10.144, 17.697], [-2.253, 8.05, 17.706], [-8.747, 10.874, 17.756], [-6.621, 9.06, 17.804], [0.924, 11.967, 17.686], [-5.624, 14.797, 17.688], [-3.332, 14.368, 19.988], [-1.326, 12.431, 19.958], [0.61, 10.48, 19.956], [-5.867, 13.399, 19.974], [-3.88, 11.479, 19.967], [-1.935, 9.526, 19.961], [-8.42, 12.432, 19.949], [-6.415, 10.502, 19.98], [-4.424, 8.547, 19.966], [-2.5, 6.583, 19.965], [-3.607, 12.922, 22.231], [-1.639, 10.974, 22.231], [0.329, 9.026, 22.231], [-6.137, 11.948, 22.231], [-4.169, 10.0, 22.231], [-2.201, 8.053, 22.231], [-8.667, 10.974, 22.231], [-6.699, 9.026, 22.231], [0.891, 11.948, 22.231], [-5.575, 14.87, 22.231], [-3.326, 14.383, 24.467], [-1.358, 12.435, 24.467], [0.61, 10.487, 24.467], [-5.856, 13.409, 24.467], [-3.888, 11.461, 24.467], [-1.92, 9.514, 24.467], [-8.386, 12.435, 24.467], [-6.418, 10.487, 24.467], [-4.45, 8.54, 24.467], [-2.482, 6.592, 24.467]]}, "notes_on_the_results": {"known_limit": "There is no Hubbard U, and no spin unless the metal is a magnet, so the oxide's metal ions at the cut face may be poorly described. ", "warnings": ["The ceramic itself would cleave for less than the work of adhesion, at 5.74 J/m².", "By PET-MAD's energies of known phases, these two would react, by 0.41 eV an atom. This is their contact before any new phase has grown."]}, "run_times": ["search of a film's placings with PET-MAD (120 atoms): 66 s on 16 vCPUs (AMD EPYC).", "r²SCAN+rVV10 relaxation of a slab, 5 runs (40 to 120 atoms): 32 to 858 s each on 16 vCPUs (AMD EPYC, Intel Xeon)."]}